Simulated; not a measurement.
{"formula": "HfMnPt2", "space_group": "P4/mmm", "property": "relaxed structure and formation energy", "method": {"name": "r²SCAN", "program": "our DFT code", "known_error": "On magnetic metals in our tests, it missed measured formation enthalpies by 0.08 eV per atom and volumes by 2% on average. Its competing phases and elements may have used any of our builds. Put on one zero, their energies agreed within 0.13 meV per atom in nine of ten, but about one magnetic run in fifty ended in another state."}, "notes": ["A learned potential took the relaxation's first steps, and DFT finished it. No distortion of lower symmetry was looked for, except any that an order of spins or orbitals brings, so the crystal may be unstable against one.", "The values with spin–orbit coupling rest on a further run, with no atom moved and the spins started along c. All the others leave it out. In our tests on six compounds, our DFT code and VASP differed by 0.01 eV per atom on average in the coupling's effect on the formation energy.", "The hull is built from a list of measured and predicted phases of these elements, in the same method. Most of those were relaxed by a learned potential and then loosely by DFT, which in a few left the potential's cell as it was.", "In our tests the cohesive energies of 22 transition metals missed by 0.4 eV per atom on average, and a compound carries its elements' errors in proportion.", "The states at the Fermi level are averaged over about 0.1 eV.", "The formation energy is relative to hcp Hf, antiferromagnetic δ-Mn (lower in r²SCAN than its usual form) and fcc Pt.", "Our list of phases has no other structure of this formula, so none was compared.", "r²SCAN can give a metal moments that are too large, or that the real one lacks, and can choose the wrong order."], "caution": "Some of these results are doubtful; see the notes after them.", "values": {"formation_energy_eV_per_atom": -0.897, "energy_above_hull_meV_per_atom": 93, "cohesive_energy_eV_per_atom": 6.14, "band_gap_eV": 0.0, "states_at_fermi_level_per_eV_per_atom": 0.32, "unenhanced_sommerfeld_coefficient_mJ_per_K2_per_mol_of_atoms": 0.76, "density_g_per_cm3": 16.07, "volume_Å3_per_atom": 16.11, "magnetic_order": "antiferromagnetic", "kind_of_order_is_decided_in_this_method": true, "net_moment_μB_per_formula_unit": 0.0, "formation_energy_with_spin_orbit_eV_per_atom": -0.886, "band_gap_with_spin_orbit_eV": 0.0, "states_at_fermi_level_with_spin_orbit_per_eV_per_atom": 0.34, "dimensions_of_bonding": 3, "is_polar": false, "nearest_neighbours_Å": {"Hf–Pt": 2.81, "Mn–Pt": 2.81}, "neighbours": {"Hf": "8 Pt at 2.81 Å and 4 Mn at 2.89 Å [cuboctahedron]", "Mn": "8 Pt at 2.81 Å and 4 Hf at 2.89 Å [cuboctahedron]", "Pt": "4 Hf at 2.81 Å, 4 Mn at 2.81 Å and 4 Pt at 2.89 Å [cuboctahedron]"}, "shortest_distances_of_other_pairs_Å": {"Hf–Hf": 3.85, "Mn–Mn": 3.85}, "lowest_mixture_of_other_formulas": [{"formula": "HfPt", "space_group": "Cmcm", "share_of_atoms": 0.5, "formation_energy_eV_per_atom": -1.221, "structure_is_from": "the Materials Project"}, {"formula": "MnPt", "space_group": "P4/mmm", "share_of_atoms": 0.5, "formation_energy_eV_per_atom": -0.76, "structure_is_from": "the Materials Project"}], "energy_above_that_mixture_meV_per_atom": 93}, "structure": {"cell": {"a": 4.09, "c": 3.853}, "sites": [["Hf", "1a", 0, 0, 0], ["Mn", "1c", 0.5, 0.5, 0], ["Pt", "2e", 0, 0.5, 0.5]], "relaxed_in": "r²SCAN", "before_relaxation": {"source": "a calculated one from the Alexandria database", "space_group": "P4/mmm", "cell": {"a": 4.019, "c": 3.944}, "sites": [["Hf", "1a", 0, 0, 0], ["Mn", "1c", 0.5, 0.5, 0], ["Pt", "2e", 0, 0.5, 0.5]]}}, "notes_on_the_results": {"notes": ["Against the structure on which the magnetic orders were first compared, the lowest one's relaxation strains the crystal by up to 1.8%."]}, "run_times": {"relaxation_and_ground_state": ["The learned potential PET-OMat, first guess at the structure, which DFT may not use (4 atoms): 9 s on 4 vCPUs (Intel Xeon).", "Our DFT code, r²SCAN single point (4 atoms, 128 k-points, spin-polarised): 6 s on 4 vCPUs (AMD EPYC).", "Our DFT code, r²SCAN relaxation (4 atoms, 588 k-points, spin-polarised, 5 steps): 11 s on 4 vCPUs (AMD EPYC).", "Our DFT code, r²SCAN relaxation, 4 runs (spin-polarised): from 13 s (8 atoms, 294 k-points, 6 steps) to 23 s (8 atoms, 648 k-points, 5 steps) on 16 vCPUs (AMD EPYC), summing to 76 s.", "Our DFT code, r²SCAN single point, 11 runs (spin-polarised): from 7 s (4 atoms, 768 k-points, light settings) to 23 s (8 atoms, 648 k-points) on 4 vCPUs (AMD EPYC), summing to 2.4 min.", "Our DFT code, r²SCAN single point (16 atoms, 196 k-points, spin-polarised, light settings): 15 s on 16 vCPUs (AMD EPYC).", "Our DFT code, r²SCAN single point with band energies (8 atoms, 648 k-points, bands at 160 k-points, spin-polarised): 17 s on 16 vCPUs (AMD EPYC).", "Our DFT code, r²SCAN single point with density of states (8 atoms, 144 k-points, 1,152-point k-mesh for the density of states, spin-polarised): 12 s on 16 vCPUs (AMD EPYC).", "Our DFT code, r²SCAN+SOC single point with density of states (8 atoms, 144 k-points, 1,152-point k-mesh for the density of states): 29 s on 16 vCPUs (AMD EPYC).", "Together these used 51 vCPU-minutes."]}}